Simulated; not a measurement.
{"formula": "AgCl", "space_group": "Fm-3m", "property": "the electronic and static permittivities, Born charges and optical vibrations at Γ", "method": {"name": "the dielectric response, starting from the crystal as relaxed in revPBE+D3", "program": "our DFT code", "run_in": "revPBE+D3", "as_run": ["Our DFT code calculated the response to a field and the vibrations at Γ by perturbation theory in revPBE+D3, for the relaxed crystal."], "by_quantity": ["birefringence: revPBE+D3, of the electrons alone, at long wavelengths; in size", "refractive index: revPBE+D3, of the electrons alone, at long wavelengths"], "in_general": "Perturbation theory gives the electronic permittivity and, except in most magnets, the Born charges. Where it can't take the ground state's functional, another stands in. Harmonic vibrations give the ions' part. Against measurements, r²SCAN's electronic permittivity was typically 5% off (HSE06's 2%), at worst 31% high or 66% low, and the top frequency 3%. Across 120 crystals, r²SCAN's static permittivity was typically 4% off below 20, and 21% above. Our DFT code gives the electrons' response and force constants. A repeat uses VASP. Our own scripts take slopes where runs give only forces or Berry phases, impose symmetry and sum rules, find the modes, and apply Gonze and Lee's formulas."}, "notes": ["Our DFT code calculated the response to a field and the vibrations at Γ by perturbation theory in revPBE+D3, for the relaxed crystal."], "structure": {"cell": {"a": 5.505}, "sites": [["Ag", "4a", 0, 0, 0], ["Cl", "4b", 0.5, 0.5, 0.5]], "relaxed_in": "revPBE+D3", "starting_structure": "a measured one from the Crystallography Open Database"}, "values": {"electronic_permittivity": 5.04, "static_permittivity": 11.1, "refractive_index": 2.244, "birefringence": 0, "lowest_optical_vibration_at_Γ_in_cm⁻¹": 122, "highest_vibration_at_Γ_without_the_longitudinal_shift_in_cm⁻¹": 122, "highest_vibration_at_Γ_with_the_longitudinal_shift_in_cm⁻¹": 181}, "notes_on_the_results": {"notes": ["Electronic permittivity ε∞, with the ions held: 5.04. Well below the gap and above the vibrations, the mean gives a refractive index of 2.244.", "Born charges in e, as means over directions: Ag +1.43, Cl −1.43.", "Static permittivity, with the ions free and the cell held: 11.1. The ions' part comes from the vibration at 122 cm⁻¹, whose kinetic energy is 75% Cl and 25% Ag.", "Optical vibrations at Γ, without the longitudinal shift, in cm⁻¹: 122* (×3). Those marked * are infrared-active. With the field that a long polar wave brings, the highest frequency in any direction is 181 cm⁻¹."]}, "run_times": {"this_calculation": ["Our DFT code, revPBE+D3 DFPT Γ-point phonons, permittivity and Born charges with their ground state (2 atoms, 6×6×6 k-mesh, 6×6×6 k-mesh for the field's response in a reduced basis): 27 s on 4 vCPUs (Intel Xeon)."]}}